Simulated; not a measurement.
{"formula": "C12H10BrCuN6", "space_group": "P-1", "property": "relaxed structure and formation energy", "method": {"name": "r²SCAN+rVV10", "program": "dft", "known_error": "On molecular and organic crystals with hydrogen in our tests, none with a Hubbard U, it put 14 formation energies 0.1 eV per atom below their measured enthalpies, and made volumes 5% too small, on average. Its competing phases and elements may have used one too. Put on one zero, their energies agreed within 0.13 meV per atom in nine of ten, but about one magnetic run in fifty ended in another state."}, "notes": ["The hull is built from a list of measured and predicted phases of these elements, in the same method. Most of those were relaxed by a learned potential and then loosely by DFT, which in a few left the potential's cell as it was.", "In our tests the cohesive energies of 22 transition metals missed by 0.4 eV per atom on average, and a compound carries its elements' errors in proportion.", "The formation energy leaves out zero-point energy, which matters with so much hydrogen, and in our tests those of compounds rich in N–H bonds lay 0.06 to 0.19 eV per atom below their measured enthalpies.", "An organic compound can lie far above the hull and still keep, since its bonds change only over high barriers.", "The groups are judged by their atoms' distances, and leave out bonds to metals.", "A label such as C1 counts that element's sites, in the structure's order.", "The formation energy is relative to fcc Cu, graphite, N₂ molecules, H₂ molecules and solid Br₂.", "Our list of phases has no other structure of this formula, so none was compared.", "r²SCAN binds monovalent Cu in halides too weakly against divalent Cu and the metal, by 0.3 to 0.5 eV for each Cu atom in our tests against measurement. So it makes the real CuCl, CuBr and CuI unstable, and halides with less Cu too stable.", "r²SCAN+rVV10 puts Cu's and Ag's filled d levels too high, so such a compound's gap is typically 0.6 to 1.1 eV too narrow, and can close."], "structure": {"cell": {"a": 7.326, "b": 9.185, "c": 9.574, "alpha": 97.81, "beta": 105.17, "gamma": 90.77}, "sites": [["Cu", "2i", 0.1399, 0.327, 0.3088], ["C", "2i", 0.1115, 0.6227, 0.2245], ["C", "2i", 0.1257, 0.775, 0.2445], ["C", "2i", 0.1556, 0.8513, 0.3846], ["C", "2i", 0.1554, 0.6173, 0.47], ["C", "2i", 0.1694, 0.7698, 0.4995], ["C", "2i", 0.1864, 0.842, 0.6475], ["C", "2i", 0.2526, 0.1655, 0.0631], ["C", "2i", 0.266, 0.0039, 0.8451], ["C", "2i", 0.3456, 0.1309, 0.9536], ["C", "2i", 0.4439, 0.6602, 0.9329], ["C", "2i", 0.454, 0.3676, 0.1702], ["C", "2i", 0.4991, 0.7782, 0.0447], ["N", "2i", 0.0701, 0.8206, 0.729], ["N", "2i", 0.1181, 0.9234, 0.8512], ["N", "2i", 0.1272, 0.5432, 0.335], ["N", "2i", 0.3153, 0.9536, 0.7196], ["N", "2i", 0.3022, 0.2818, 0.1675], ["N", "2i", 0.4833, 0.9901, 0.6864], ["H", "2i", 0.0885, 0.5597, 0.1163], ["H", "2i", 0.112, 0.8332, 0.1514], ["H", "2i", 0.1652, 0.9709, 0.4043], ["H", "2i", 0.1316, 0.098, 0.0655], ["H", "2i", 0.1707, 0.5514, 0.5578], ["H", "2i", 0.3223, 0.5882, 0.9256], ["H", "2i", 0.4239, 0.7997, 0.1279], ["H", "2i", 0.4578, 0.0756, 0.6258], ["H", "2i", 0.4802, 0.1007, 0.3732], ["H", "2i", 0.4918, 0.4608, 0.2572], ["Br", "2i", 0.3475, 0.2883, 0.5524]], "relaxed_in": "r²SCAN+rVV10", "before_relaxation": {"source": "a measured one from the Crystallography Open Database", "space_group": "P-1", "cell": {"a": 7.468, "b": 9.18, "c": 10.032, "alpha": 100.09, "beta": 102.75, "gamma": 92.02}, "sites": [["Cu", "2i", 0.1589, 0.3171, 0.3186], ["C", "2i", 0.1196, 0.6193, 0.2438], ["C", "2i", 0.1263, 0.7717, 0.2638], ["C", "2i", 0.153, 0.851, 0.3981], ["C", "2i", 0.1639, 0.6202, 0.4758], ["C", "2i", 0.1695, 0.7733, 0.5051], ["C", "2i", 0.1819, 0.8483, 0.6491], ["C", "2i", 0.2598, 0.1645, 0.0634], ["C", "2i", 0.2639, 0.0067, 0.8447], ["C", "2i", 0.3483, 0.1319, 0.9555], ["C", "2i", 0.4362, 0.6628, 0.9272], ["C", "2i", 0.4671, 0.3624, 0.1743], ["C", "2i", 0.4971, 0.7792, 0.0395], ["N", "2i", 0.0645, 0.828, 0.7248], ["N", "2i", 0.1145, 0.9298, 0.8484], ["N", "2i", 0.1387, 0.542, 0.3463], ["N", "2i", 0.3134, 0.9575, 0.7224], ["N", "2i", 0.3151, 0.2785, 0.1711], ["N", "2i", 0.4804, 0.9989, 0.6902], ["H", "2i", 0.114, 0.567, 0.155], ["H", "2i", 0.116, 0.821, 0.189], ["H", "2i", 0.138, 0.948, 0.414], ["H", "2i", 0.163, 0.106, 0.062], ["H", "2i", 0.177, 0.564, 0.546], ["H", "2i", 0.328, 0.607, 0.922], ["H", "2i", 0.444, 0.794, 0.11], ["H", "2i", 0.449, 0.059, 0.634], ["H", "2i", 0.479, 0.077, 0.352], ["H", "2i", 0.5, 0.44, 0.252], ["Br", "2i", 0.3473, 0.2833, 0.5462]]}}, "values": {"formation_energy_eV_per_atom": 0.024, "energy_above_hull_meV_per_atom": 255, "cohesive_energy_eV_per_atom": 4.98, "band_gap_eV": 1.3, "gap_is_direct": false, "least_direct_gap_eV": 1.31, "density_g_per_cm3": 2.06, "volume_Å3_per_atom": 10.25, "magnetic_order": "none", "covalent_groups_of_non_metals_per_formula_unit": {"C12H10N6": 1}, "dimensions_of_bonding": 1, "is_polar": false, "nearest_neighbours_Å": {"N–H": 1.02, "C–H": 1.08, "C–N": 1.32, "C–C": 1.39, "Cu–N": 1.96, "H–Br": 2.25}, "neighbours": {"Cu": "3 N (1 at 1.96, 1 at 1.97 and 1 at 2.03 Å) and 1 Br at 2.50 Å [CuN₃Br tetrahedron, angles 101 to 128°]", "C1, C4, C7 and C11": "1 H at 1.08 to 1.09 Å, 1 N at 1.33 to 1.35 Å and 1 C at 1.39 to 1.40 Å (N–C–C 122 to 124°)", "C2, C3, C10 and C12": "1 H at 1.08 to 1.09 Å and 2 C at 1.39 to 1.40 Å (C–C–C 118 to 120°)", "C5 and C9": "3 C at 1.39 to 1.45 Å", "C6 and C8": "2 N at 1.32 to 1.37 Å and 1 C at 1.45 Å", "N1": "1 C at 1.33 Å, 1 N at 1.36 Å (C–N–N 108°) and 1 Cu at 1.96 Å", "N2": "1 C at 1.32 Å and 1 N at 1.36 Å (C–N–N 108°)", "N3 and N5": "2 C at 1.33 to 1.35 Å (117 to 118° apart) and 1 Cu at 1.97 to 2.03 Å", "N4": "2 C at 1.36 and 1.37 Å and 1 N at 1.40 Å", "N6": "2 H at 1.02 and 1.03 Å (111° apart) and 1 N at 1.40 Å", "H1, H2, H3, H4, H5, H6, H7 and H10": "1 C at 1.08 to 1.09 Å", "H8": "1 N at 1.03 Å, facing 1 Br at 2.25 Å (N–H···Br 160°)", "H9": "1 N at 1.02 Å, facing 1 Br at 2.64 Å (N–H···Br 167°)", "Br": "1 H at 2.25 Å (bonded to another atom) and 1 Cu at 2.50 Å"}, "lowest_mixture_of_other_formulas": [{"formula": "C3H6N6", "space_group": "P2_1/c", "share_of_atoms": 0.375, "formation_energy_eV_per_atom": -0.23}, {"formula": "C", "share_of_atoms": 0.325}, {"formula": "NH4Br", "space_group": "P-43m", "share_of_atoms": 0.2, "formation_energy_eV_per_atom": -0.6, "structure_is_from": "the Materials Project"}, {"formula": "NH3", "space_group": "P2_13", "share_of_atoms": 0.067, "formation_energy_eV_per_atom": -0.365, "structure_is_from": "the Materials Project"}, {"formula": "Cu", "share_of_atoms": 0.033}], "energy_above_that_mixture_meV_per_atom": 255}, "measured": ["Measured at an unlisted temperature: a = 7.468 Å, b = 9.180 Å, c = 10.032 Å, α = 100.09°, β = 102.75° and γ = 92.02° (Li et al., Crystal Growth & Design, 2010; COD 4502603). The relaxed volume is 6.6% smaller. In the measured cell, the relaxed fractional coordinates put every atom but H within 0.20 Å of its measured place, and every H within 0.41 Å. A measured place of H is often rough, above all where it was found with X-rays, which hardly see H and put it too near the atom that it is bonded to."], "notes_on_the_results": {"notes": ["DFT reaches this structure both by itself and after a learned potential has taken the relaxation's first steps. No distortion of lower symmetry was looked for, except any that an order of spins or orbitals brings, so the crystal may be unstable against one.", "Its volume ends 7% smaller than in the measured structure from which it began. The calculation leaves out thermal and zero-point expansion.", "The strongest bonds, judged by their lengths, form chains, and the shortest contact between those is H–Br at 2.25 Å. Between atoms other than H it is C–N at 3.18 Å.", "No moments survive from a start with parallel spins.", "The band gap is indirect, from the zone-boundary point k = (0.5, 0.5, −0.5) to the zone-boundary point k = (0.5, −0.5, 0). The least direct gap lies at the zone-boundary point k = (0.5, −0.5, 0). Here k is in the reciprocal axes of the conventional cell."]}, "run_times": {"relaxation_and_ground_state": ["The learned potential PET-MAD, first guess at the structure, which DFT may not use (60 atoms): 47 s on 4 vCPUs (Intel Xeon).", "r²SCAN+rVV10 single point, 2 runs (60 atoms, 18 k-points, spin-polarised): 21 to 22 s each on 16 vCPUs (AMD EPYC).", "r²SCAN+rVV10 relaxation, 5 runs (60 atoms): from 13 s (18 k-points, 2 steps) to 51 s (18 k-points, 16 steps) on 16 vCPUs (AMD EPYC), summing to 2.6 min.", "r²SCAN+rVV10 single point with band energies, 3 runs (60 atoms, 18 k-points): from 20 s (bands at 45 k-points) to 29 s (bands at 78 k-points) on 16 vCPUs (AMD EPYC), summing to 72 s.", "Together these used 75 vCPU-minutes."]}}